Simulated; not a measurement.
{"material": "amorphous ZnSnO₃", "defect": "interstitial Na", "method": "These results are calculated by density functional theory, in the hybrid HSE06 unless a key names another functional. The film is modelled by 6 periodic cells, with no surface, which were chosen from 8 for a low energy and a wide gap. First the learned potential PET-MAD-S 1.6 quenched them from the melt at about 60 K/ps, with springs to keep hot anions from pairing. r²SCAN then aged each by keeping whichever of over 100 local disturbances lowered it, and r²SCAN+rVV10 relaxed it to zero stress. Plain r²SCAN then relaxed its atoms once more. Each site is a random hollow of a cell. The film only relaxes about the defect, and isn't melted or annealed with it, so an impurity that was there during growth may be bonded otherwise. The search can move the defect by a bond or more, and to another place at each charge. Our plane-wave PAW DFT code relaxed each charge at fixed volume and spin, first in r²SCAN (500 eV) from distorted starts and from the neighbouring charges' structures, and then in HSE06 (450 eV) from the best of those, at the k-point (¼, ¼, ¼), with Γ too for the band edges. Spin–orbit coupling and zero-point motion are left out. Charged cells have Kumagai and Oba's correction, and vertical levels that of Gake et al., both in our own code, with the film's dielectric constants from perturbation theory in r²SCAN, at Γ in one to three of its cells.", "known_error": "In our tests, mostly on vacancies, H and main-group guests in oxides and nitrides, a site's thermodynamic level in HSE06 moved by 0.05 eV in VASP at the same structures (root mean square), by 0.2 in a cell four times as large, and by 0.2 with 60% more starts, which moved a mean of six sites by 0.1. Most hardly moved, and a few by 1 eV or more. Those starts moved HSE06's vertical levels by 0.4 eV, and formation energies in both HSE06 and r²SCAN by 0.2, apart from two sites in Si₃N₄. Where we compared them, HSE06's gaps of such cells lay from about 1.5 eV under measured ones (SiO₂ and AlN) to about 1 over (Nb₂O₅), so whether a level near an edge is in a real film's gap isn't settled.", "check_against_measurements": "In HSE06, eleven vertical levels in amorphous oxides were 0.9 eV from measured absorption, photoemission and detrapping energies (root mean square), which misses our bar of 0.6, though an absorption also has the attraction that these leave out. The error in a change was 1.2 eV, against 2.1 for predicting none. HSE06's thermodynamic levels in two silicate glasses failed against redox potentials in melts: under 80% of pairs were in order, and changes were worse than predicting none. A melt compensates each charge and these cells don't, and the errors follow the defect's charge, by about 1 eV for each unit.", "definitions": "A level is the Fermi level at which two relaxed charges are equal in energy, whatever barrier lies between them. A vertical level keeps the atoms of its first charge, and has no attraction between electron and hole. Each method's edges are its own highest filled and lowest empty levels of the same cell with nothing added. They can be tail states, and they and the film's own traps can lie on the miscoordinated atoms that a fast quench leaves. U is the level at which a charge gains an electron less that at which it loses one. It is given only at sites where every carrier is on or beside the defect, and the spin on the Na changes in both steps with no bond between anions made or broken, so its mean needn't be the difference of the mean levels. A carrier counts as spread if under about half of it lies in a sphere of 15 atoms' volume. So small a cell can't hold a shallow, hydrogen-like state. A state with no unpaired electron is spin-restricted. Each method has its own state of each charge, which is the lowest that it found, except that one with a spread carrier has to be 0.7 eV lower to count, and one with a carrier trapped elsewhere 0.5 eV. Charges that weren't tried can be lower, as the film itself can trap further carriers. A bond is any contact within 0.45 Å of the covalent radii's sum that no third atom bridges at over 80°. Formation energies have the Fermi level at the method's own valence edge, and exchange atoms with bcc Na. They leave out what the glass itself gained, where undoing the defect shows a gain. If the Na held all the change, its formal valence would be the charge. An atom's spin or share is that in its Voronoi cell.", "charges_tried": ["+1", "0"], "site": "6 of 6", "place_angstrom": [2.59, 10.3, 6.15], "the_host_cells_atoms_by_number_of_bonds_in_r2scan": {"O": {"3": 43, "4": 20}, "Sn": {"5": 6, "6": 15}, "Zn": {"4": 16, "5": 5}}, "structure_before_relaxing_made_from_the_r2scan_host": {"lattice_angstrom": [[10.931, -0.06, -0.038], [-0.057, 10.764, -0.009], [-0.039, -0.009, 11.216]], "positions_angstrom": {"O1": [8.85, 0.82, 0.41], "O2": [0.03, 9.98, 2.48], "O3": [3.78, 0.92, 6.0], "O4": [9.13, 6.54, 5.35], "O5": [6.94, 2.47, 2.72], "O6": [0.09, 7.4, 3.5], "O7": [7.5, 9.18, 10.05], "O8": [3.66, 3.14, 4.32], "O9": [6.67, 7.82, 4.94], "O10": [1.49, 5.23, 7.82], "O11": [2.49, 6.38, 4.69], "O12": [9.9, 8.09, 0.79], "O13": [5.19, 1.1, 9.05], "O14": [1.04, 8.43, 9.97], "O15": [1.39, 2.72, 6.97], "O16": [0.16, 9.62, 6.33], "O17": [8.4, 1.33, 8.66], "O18": [10.15, 7.43, 7.9], "O19": [6.67, 2.05, 6.4], "O20": [10.23, 5.59, 9.91], "O21": [7.55, 6.45, 10.49], "O22": [5.57, 5.61, 3.37], "O23": [9.93, 2.51, 2.31], "O24": [7.69, 4.59, 1.11], "O25": [5.06, 8.12, 0.39], "O26": [9.46, 3.15, 10.82], "O27": [7.79, 9.44, 2.19], "O28": [5.07, 5.14, 11.92], "O29": [5.25, 8.93, 8.5], "O30": [4.6, 8.67, 2.99], "O31": [5.09, 5.97, 9.47], "O32": [0.3, 4.28, 4.61], "O33": [3.5, 3.14, 10.13], "O34": [3.05, 5.8, 2.16], "O35": [7.09, 6.81, 7.83], "O36": [1.99, 7.91, 7.73], "O37": [4.65, 6.7, 6.61], "O38": [9.16, 1.73, 5.3], "O39": [0.8, 2.66, 9.71], "O40": [2.32, 9.14, 4.65], "O41": [3.38, 0.27, -0.01], "O42": [0.52, 0.4, 0.07], "O43": [6.07, 10.71, 4.37], "O44": [2.33, 0.14, 8.51], "O45": [4.39, 9.18, 6.18], "O46": [8.46, 4.35, 4.12], "O47": [1.25, 1.35, 3.98], "O48": [6.56, 2.66, 10.96], "O49": [4.16, 3.8, 7.36], "O50": [7.84, 9.45, 6.82], "O51": [10.45, 5.29, 1.55], "O52": [6.58, 4.74, 5.91], "O53": [3.79, 0.43, 2.8], "O54": [4.28, 2.77, 1.44], "O55": [10.21, 10.38, 8.95], "O56": [8.44, 6.71, 2.8], "O57": [9.21, 9.49, 4.53], "O58": [6.89, 4.1, 8.69], "O59": [9.34, 4.28, 7.21], "O60": [1.84, 5.34, 10.55], "O61": [5.78, 0.16, 0.94], "O62": [2.3, 8.64, 1.45], "O63": [1.64, 3.3, 1.23], "Sn64": [4.01, 10.29, 4.56], "Sn65": [5.57, 5.25, 7.63], "Sn66": [2.43, 3.54, 8.43], "Sn67": [6.09, 7.77, 9.91], "Sn68": [9.93, 1.39, 9.9], "Sn69": [8.26, 2.65, 1.21], "Sn70": [8.15, 3.34, 5.93], "Sn71": [9.49, 8.31, 6.16], "Sn72": [0.61, 9.2, 0.56], "Sn73": [0.19, 4.24, 11.27], "Sn74": [0.83, 6.62, 9.08], "Sn75": [0.87, 9.58, 8.2], "Sn76": [7.26, 6.0, 4.41], "Sn77": [6.1, 8.25, 6.81], "Sn78": [6.52, 4.71, 10.6], "Sn79": [9.45, 8.53, 2.76], "Sn80": [2.96, 7.67, 6.04], "Sn81": [4.05, 9.67, 1.27], "Sn82": [3.22, 4.43, 0.62], "Sn83": [4.84, 1.62, 10.95], "Sn84": [10.13, 5.52, 3.56], "Zn85": [8.95, 6.29, 0.67], "Zn86": [6.49, 8.99, 3.42], "Zn87": [2.28, 2.12, 5.45], "Zn88": [10.54, 2.41, 4.13], "Zn89": [4.13, 10.63, 7.94], "Zn90": [0.66, 10.25, 4.46], "Zn91": [6.7, 2.13, 8.45], "Zn92": [7.51, 10.12, 0.45], "Zn93": [8.22, 10.15, 8.62], "Zn94": [5.88, 4.02, 2.28], "Zn95": [1.99, 7.36, 3.0], "Zn96": [-0.34, 0.94, 1.79], "Zn97": [8.82, 5.83, 8.37], "Zn98": [3.6, 5.01, 3.98], "Zn99": [4.89, 2.59, 5.84], "Zn100": [4.8, 6.81, 1.9], "Zn101": [5.79, 1.03, 2.75], "Zn102": [7.88, 0.27, 5.33], "Zn103": [1.96, 1.11, 10.2], "Zn104": [0.22, 4.29, 6.56], "Zn105": [2.72, 2.17, 2.69], "Na106": [2.59, 10.3, 6.15]}}, "gap_in_hse06_ev": 2.66, "gap_in_r2scan_ev": 1.42, "levels": [{"charges": "+1/0", "above_valence_edge_in_hse06_ev": null, "below_conduction_edge_in_hse06_ev": null, "notes_on_hse06": ["Here there is no value, as a carrier is spread over the cell at charge 0."]}], "states_in_hse06": [{"charge": "+1", "unpaired_electrons": 0, "lowest_of_the_charges_tried_at_fermi_levels": "throughout the gap", "formation_energy_in_r2scan_ev": -3.24, "correction_included_in_hse06_ev": 0.2, "bonds_of_the_added_Na": "O at 2.12, O at 2.27, O at 2.27, O at 2.29, O at 2.63 Å", "unpaired_electrons_tried_in_either_method": [0], "starts": {"HSE06": 2, "r²SCAN": 6}, "largest_force_ev_per_angstrom": 0.021, "relaxed_positions_of_atoms_that_moved_over_0.15_angstrom": {"O15": [1.44, 2.86, 6.84], "O16": [0.08, 9.72, 6.46], "O24": [7.79, 4.54, 1.01], "O38": [9.04, 1.79, 5.49], "O40": [2.24, 9.27, 4.78], "O44": [2.23, -0.01, 8.47], "O47": [1.11, 1.42, 3.95], "O55": [10.19, 10.27, 9.14], "O57": [9.43, 9.43, 4.47], "O59": [9.25, 4.39, 7.33], "Sn70": [8.07, 3.44, 6.08], "Sn75": [0.75, 9.37, 8.3], "Zn87": [1.89, 3.1, 4.98], "Zn88": [10.23, 2.36, 4.14], "Zn90": [0.52, 10.13, 4.35], "Zn94": [6.07, 4.08, 2.22], "Zn95": [2.01, 7.28, 2.88], "Zn96": [0.23, 1.15, 1.97], "Zn97": [8.79, 5.98, 8.52], "Zn98": [3.85, 5.18, 3.95], "Zn99": [4.69, 2.55, 5.96], "Zn102": [7.58, 0.5, 5.61], "Zn104": [0.08, 4.35, 6.72], "Zn105": [2.89, 2.2, 2.67], "Na106": [1.46, 11.54, 6.46]}}, {"charge": "0", "unpaired_electrons": 1, "carriers": "some spread over the cell", "bonds_of_the_added_Na": "O at 2.12, O at 2.26, O at 2.27, O at 2.28, O at 2.62 Å", "atoms_with_most_spin": [{"atom": "Sn66", "spin": 0.05, "from_the_added_atom_angstrom": 3.5, "bonds": "O at 2.00, O at 2.01, O at 2.04, O at 2.07, O at 2.17 Å"}], "other_minima": [{"uncorrected_energy_over_this_in_hse06_ev": 0.07, "unpaired_electrons": 1}], "unpaired_electrons_tried_in_either_method": [1], "starts": {"HSE06": 3, "r²SCAN": 21}, "largest_force_ev_per_angstrom": 0.021, "relaxed_positions_of_atoms_that_moved_over_0.15_angstrom": {"O15": [1.43, 2.85, 6.83], "O16": [0.08, 9.72, 6.45], "O38": [9.05, 1.79, 5.49], "O40": [2.24, 9.27, 4.78], "O44": [2.22, -0.01, 8.47], "O47": [1.11, 1.41, 3.96], "O55": [10.18, 10.27, 9.14], "O57": [9.41, 9.43, 4.47], "O59": [9.26, 4.4, 7.33], "Sn70": [8.08, 3.43, 6.08], "Sn74": [0.92, 6.56, 9.2], "Sn75": [0.74, 9.37, 8.3], "Zn87": [1.89, 3.1, 4.98], "Zn88": [10.24, 2.36, 4.15], "Zn90": [0.51, 10.13, 4.35], "Zn94": [6.07, 4.08, 2.23], "Zn96": [0.26, 1.16, 1.98], "Zn97": [8.81, 5.99, 8.52], "Zn98": [3.85, 5.18, 3.96], "Zn99": [4.7, 2.55, 5.95], "Zn102": [7.58, 0.5, 5.61], "Zn104": [0.09, 4.35, 6.72], "Zn105": [2.89, 2.2, 2.67], "Na106": [1.46, 11.54, 6.45]}}]}